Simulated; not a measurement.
{"material": "Pm-3m ScPt(110) on P6₃/mmc PtSb(10-10)", "family": "joints between two conductors", "design": {"substrate": "PtSb", "film": "ScPt", "fit": 1}, "method": "One abrupt interface between two stoichiometric slabs in vacuum, at 0 K, with the film strained to the substrate. Indices are on the axes of each space group's standard setting. Each crystal was relaxed beforehand in r²SCAN+rVV10 in VASP. The learned potential PET-MAD ranked its faces and endings, and with D3 chose the arrangement, and but for magnetic metals and some other magnets set the film's thinning and inner displacements and each slab's far face, which DFT holds as they are. r²SCAN+rVV10 in our DFT code (PAW, 480 eV, dipole correction) relaxed up to 6 Å on each side of the interface, and the same atoms of each slab alone, for up to three pairs of endings. The values are those of the pair with the highest work of separation less the cost of its two cuts, which is the potential's less what the bare slabs gain in DFT.", "check_against_measurements": {"summary": "The works were compared with published values for 30 pairs. The 6 pairs of solid elements, whose values rest on estimated surface energies, were 0.27 J/m² off (root mean square), but the 24 of a metal on a carbide, nitride or boride, mostly measured as liquid drops and then raised by 28% (the median by which the solid metals' calculated surface energies exceed their liquids' measured surface tensions), were 1.3 J/m² too high on average, and their differences hardly beat predicting none (1.15 against 1.26 J/m²). The work functions of 41 faces, nearly all of elements, were 0.31 eV off, and 0.11 eV too low on average. Works between other compounds, and the distance, are unchecked. About a fifth of the library was added after this comparison: most of its magnets, ordered alloys and semimetals, every crystal of over 24 atoms, and those with Pr, Nd or a noble gas.", "properties": {"work of separation": {"bar": "missed, with an error in a change of 1.18 J/m², against a bar of 0.45 and 1.44 for predicting no change", "least_change_taken_as_resolved": "1.45 J/m²"}, "contact potential": {"bar": "missed, with an error in a change of 0.41 eV, against a bar of 0.30 and 0.82 for predicting no change", "least_change_taken_as_resolved": "0.45 eV"}}}, "warnings": ["Nothing tests how far the two crystals would react in time, or whether this interface could be grown. Other faces, endings or oxygen contents can give very different values."], "caution": "Some of these results are doubtful; see the notes after them.", "substrate": {"formula": "PtSb", "space_group": "P6_3/mmc", "lattice_lengths_A": [4.16, 4.16, 5.52], "face": "(10-10)", "cells_in_the_ending": 1, "outer_planes_before_relaxing": "Sb, Pt₂ at 1.2 Å, Sb at 2.4 Å", "on_the_relaxed_bare_face": "each element's outermost atom lies at a depth of 0.0 Å for Sb and 1.2 Å for Pt", "bare_work_function_eV": 4.63}, "film": {"formula": "ScPt", "space_group": "Pm-3m", "lattice_lengths_A": [3.282, 3.282, 3.282], "face": "(110)", "cells_in_the_ending": 1, "outer_planes_before_relaxing": "ScPt, ScPt at 2.3 Å", "on_the_relaxed_bare_face": "each element's outermost atom lies at a depth of 0.0 Å for Sc and 0.3 Å for Pt", "note": "The lattice lengths are the unstrained crystal's, and the bare levels the strained film's.", "bare_work_function_eV": 3.71}, "fit": "3 cells of ScPt(110) on 2 of PtSb(10-10), with [1-11] along [0001], in 45.9 Å² and 62 atoms; the film is strained by +3.5% and −2.9% in the plane and −0.2% along its normal", "values": {"work_of_separation_J_per_m2": 2.09, "shortest_distance_across_A": 2.59, "contact_potential_eV": -0.91}, "standard_errors": {}, "definitions": {"work_of_separation_J_per_m2": "The energy to part the interface into two relaxed slabs, with the film still strained.", "shortest_distance_across_A": "The shortest distance between an atom of the substrate and one of the film.", "contact_potential_eV": "The film's work function less the substrate's, on the bare faces that join."}, "search": ["the learned potential PET-MAD, with D3's dispersion, relaxed 32 placings, and has a work of separation of 2.27 J/m² for this one", "PtSb ends, before relaxing and in one cell of its face, in Sb, Pt₂ at 1.2 Å, Sb at 2.4 Å", "ScPt ends, before relaxing and in one cell of its face, in ScPt, ScPt at 2.3 Å"], "other_endings": [], "bonding": "shortest distance across 2.59 Å (Pt–Sb, the film's atom first); contacts within 1.17 times their covalent radii and 0.7 Å of both atoms' shortest: Pt–Sb 4.4 per nm² at 2.59–2.84 Å, Sc–Pt 10.9 per nm² at 2.65–3.15 Å, Pt–Pt 4.4 per nm² at 2.70–2.80 Å, Sc–Sb 8.7 per nm² at 2.97–3.19 Å", "structure": {"cell_A": [[0.0, 5.52, 0.0], [-8.32, 0.0, 0.0], [0.0, 0.0, 38.4]], "symbols": "Sb Pt Pt Sb Sb Pt Pt Sb Sb Pt Pt Sb Sb Pt Pt Sb Sb Pt Pt Sb Sb Pt Pt Sb Sb Pt Pt Sb Sb Pt Pt Sb Sc Pt Sc Pt Sc Pt Sc Pt Sc Pt Sc Pt Sc Pt Sc Pt Sc Pt Sc Pt Sc Pt Sc Pt Sc Pt Sc Pt Sc Pt", "substrate_atoms": 32, "positions_from_the_learned_potential_A": [[-4.16, 1.38, 7.11], [-2.09, 0.01, 8.33], [-2.08, 2.75, 8.33], [-0.0, 4.14, 9.37], [-2.08, 1.38, 10.65], [-0.0, 5.52, 11.81], [-0.0, 2.76, 11.82], [-2.08, 4.14, 13.0], [-4.16, 1.38, 14.2], [-2.07, 0.02, 15.28], [-2.07, 2.76, 15.51], [-0.01, 4.24, 16.54], [-2.05, 1.37, 17.84], [-4.1, 5.48, 18.75], [-4.52, 2.36, 19.87], [-2.18, 3.82, 19.69], [-8.32, 1.38, 7.11], [-6.25, 0.01, 8.33], [-6.24, 2.75, 8.33], [-4.16, 4.14, 9.37], [-6.24, 1.38, 10.65], [-4.16, 5.52, 11.81], [-4.16, 2.76, 11.82], [-6.24, 4.14, 13.0], [-8.32, 1.38, 14.2], [-6.24, 0.03, 15.31], [-6.26, 2.78, 15.51], [-4.16, 4.2, 16.47], [-6.28, 1.49, 17.92], [-0.06, 5.45, 18.88], [-7.97, 2.44, 19.95], [-6.2, 4.46, 20.03], [-6.03, 2.29, 31.29], [-6.04, 5.04, 31.02], [-4.65, 4.13, 28.94], [-7.43, 3.21, 28.98], [-6.03, 2.3, 26.66], [-6.03, 5.06, 26.66], [-4.58, 4.05, 24.45], [-7.36, 3.27, 24.42], [-6.15, 2.16, 21.97], [-5.97, 5.05, 22.54], [-0.49, 4.13, 31.29], [-0.49, 1.36, 31.02], [-7.42, 0.45, 28.94], [-1.88, 5.05, 28.98], [-0.48, 4.14, 26.66], [-0.48, 1.38, 26.66], [-7.53, 0.52, 24.4], [-2.0, 5.09, 24.2], [-0.4, 4.19, 22.0], [-0.73, 1.32, 22.2], [-3.26, 0.45, 31.29], [-3.26, 3.2, 31.02], [-1.87, 2.29, 28.94], [-4.65, 1.37, 28.98], [-3.25, 0.46, 26.66], [-3.25, 3.22, 26.66], [-1.87, 2.31, 24.37], [-4.6, 1.31, 24.32], [-3.37, 0.46, 21.68], [-3.23, 3.22, 22.23]], "relaxed_positions_A": [[-4.16, 1.38, 7.11], [-2.09, 0.01, 8.33], [-2.08, 2.75, 8.33], [-0.0, 4.14, 9.37], [-2.08, 1.38, 10.65], [-0.0, 5.52, 11.81], [0.0, 2.76, 11.82], [-2.08, 4.14, 13.0], [-4.16, 1.38, 14.2], [-2.07, 0.01, 15.26], [-2.07, 2.75, 15.56], [0.01, 4.24, 16.55], [-2.07, 1.39, 17.88], [-4.13, 5.5, 18.77], [-4.48, 2.39, 19.99], [-2.18, 3.9, 19.71], [-8.32, 1.38, 7.11], [-6.25, 0.01, 8.33], [-6.24, 2.75, 8.33], [-4.16, 4.14, 9.37], [-6.24, 1.38, 10.65], [-4.16, 5.52, 11.81], [-4.16, 2.76, 11.82], [-6.24, 4.14, 13.0], [-8.32, 1.38, 14.2], [-6.25, 0.01, 15.26], [-6.25, 2.74, 15.57], [-4.17, 4.21, 16.49], [-6.26, 1.51, 17.99], [-0.07, 5.5, 18.88], [-7.92, 2.38, 20.11], [-6.24, 4.48, 20.06], [-6.04, 2.24, 31.37], [-6.04, 5.0, 31.11], [-4.65, 4.08, 29.03], [-7.43, 3.16, 29.07], [-6.03, 2.25, 26.75], [-6.03, 5.01, 26.75], [-4.58, 4.05, 24.51], [-7.37, 3.25, 24.49], [-6.11, 2.17, 22.06], [-5.9, 5.09, 22.56], [-0.49, 4.08, 31.37], [-0.5, 1.32, 31.11], [-7.43, 0.4, 29.03], [-1.89, 5.0, 29.07], [-0.49, 4.09, 26.75], [-0.49, 1.33, 26.75], [-7.49, 0.49, 24.47], [-1.91, 5.04, 24.35], [-0.38, 4.16, 22.06], [-0.71, 1.26, 22.3], [-3.27, 0.4, 31.37], [-3.27, 3.16, 31.11], [-1.88, 2.24, 29.03], [-4.66, 1.32, 29.07], [-3.26, 0.41, 26.75], [-3.26, 3.17, 26.75], [-1.88, 2.28, 24.43], [-4.61, 1.3, 24.46], [-3.33, 0.5, 21.77], [-3.19, 3.3, 22.29]], "largest_force_eV_per_A": 0.041}, "notes_on_the_results": {"warnings": ["The joined cell has rearranged, moving an atom of Pt in PtSb by 1.2 Å, and another search could end elsewhere."]}, "run_times": ["structure search with the learned potential PET-MAD and D3 (62 atoms): 82 s on 16 vCPUs (Intel Xeon).", "r²SCAN+rVV10 relaxation of a slab in our DFT code, 3 runs (30 to 62 atoms): 23 to 101 s each on 16 vCPUs (AMD EPYC, Intel Xeon).", "r²SCAN+rVV10 single point of a slab in our DFT code, 3 runs (30 to 62 atoms): 36 to 111 s each on 16 vCPUs (Intel Xeon)."]}